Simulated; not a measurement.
{"formula": "BaLaCuTe3", "space_group": "Cmcm", "property": "electric field gradients and quadrupole couplings", "method": {"name": "r²SCAN+rVV10", "program": "dft", "known_error": "In our tests on 74 crystals, 83 quadrupole couplings of various elements lay typically 10% from the measured ones, and within 25% four times in five, though small ones can be far off."}, "notes": ["The gradients are for atoms at rest. Vzz is the tensor's principal value of largest size. A coupling is the size of eQVzz/h, for the isotope's tabulated quadrupole moment Q (Stone, IAEA, INDC(NDS)-0833, 2021). A site's number counts its element's sites in the structure's order.", "Spin–orbit coupling is left out, which can move the gradients at and beside Te. In our tests it moved some heavy elements' by next to nothing, and Bi's in Bi₂Se₃ by over half.", "The remaining notes are on the crystal's structure and ground state.", "A measured crystal that otherwise matches it is reported with a distortion to a lower symmetry, which the calculated one lacks.", "r²SCAN+rVV10 puts Cu's and Ag's filled d levels too high, so such a compound's gap is typically 0.6 to 1.1 eV too narrow, and can close.", "With spin–orbit coupling a gap in r²SCAN+rVV10 is usually too narrow, so it needn't be nearer the real one than the gap without."], "caution": "Some of these results are doubtful; see the notes after them.", "values": {"sites": {"Ba": {"Vzz_1e21_V_per_m2": -3.79, "asymmetry": 0.57, "isotope": "137Ba", "quadrupole_coupling_size_MHz": 21.6, "highest_NQR_line_MHz": 11.4}, "La": {"Vzz_1e21_V_per_m2": -1.28, "asymmetry": 0.89, "isotope": "139La", "quadrupole_coupling_size_MHz": 6.4, "highest_NQR_line_MHz": 1.25}, "Cu": {"Vzz_1e21_V_per_m2": -1.02, "asymmetry": 0.21, "Vzz_axis": "along c", "isotope": "63Cu", "quadrupole_coupling_size_MHz": 5.44, "highest_NQR_line_MHz": 2.74}, "Te1": {"Vzz_1e21_V_per_m2": -15.6, "asymmetry": 0.93}, "Te2": {"Vzz_1e21_V_per_m2": 15.6, "asymmetry": 0.12}}}, "structure": {"cell": {"a": 4.524, "b": 14.792, "c": 11.868}, "sites": [["Ba", "4c", 0, 0.2527, 0.25], ["La", "4a", 0, 0, 0], ["Cu", "4c", 0, 0.5336, 0.25], ["Te", "4c", 0, 0.9303, 0.25], ["Te", "8f", 0, 0.3582, 0.5721]], "relaxed_in": "r²SCAN+rVV10", "starting_structure": "a calculated one from the Open Quantum Materials Database"}, "ground_state": {"method": "r²SCAN+rVV10", "program": "dft", "energy_above_hull_meV_per_atom": 0, "magnetic_order": "none"}, "notes_on_the_results": {"notes": ["By Löwdin's projections, Cu's d orbitals hold 9.83 electrons, and dxy + dx²−y² − (dxz + dyz)/2 − dz² is +0.01, with z along the axis of Vzz. These counts move charge from anions to cations, so they compare only between sites with like neighbours, and to about 0.03 electron. A positive imbalance makes Vzz more positive, but uneven p orbitals, which aren't counted, often outweigh it.", "Where the asymmetry is near 1, Vzz's sign and axis say little."]}, "run_times": {"this_property": ["r²SCAN+rVV10 single point with electric field gradients (12 atoms, 96 k-points): 38 s on 4 vCPUs (AMD EPYC).", "r²SCAN+rVV10 single point (12 atoms, 96 k-points): 49 s on 4 vCPUs (AMD EPYC).", "Together these used 5.8 vCPU-minutes."]}}